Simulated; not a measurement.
{"molecule": "BH(OiPr)", "what": "The cross section and rate for the ionisation of hydrido(isopropoxo)boron by electrons, with its polarisability, in the gas", "formula": "C3H8BO", "ligands": {"OiPr": "isopropoxo"}, "about": "Each species is calculated as one molecule in vacuum, in its lowest form found. Molecules are chosen to fill series, and some have never been made.", "series": ["The ions of MH(OiPr), in the gas", "The ions of B(OiPr)X, in the gas", "The ions of BHX, in the gas", "The ions of BHₙ(OiPr), in the gas", "The ions of BH₂₋ₙ(OiPr)ₙ, in the gas"], "method": {"structure": "The lowest form found of the neutral, a doublet, from starts that the learned potential OrbMol-v2 proposed. It was relaxed in ωB97X-D3(BJ), in PySCF.", "cross_section": "The binary-encounter-Bethe (BEB) model of Kim and Rudd (Phys. Rev. A 50, 3954), a formula with no fitted constant, on the binding and kinetic energies of Hartree–Fock orbitals from PySCF 2.15.1. Those are in def2-TZVP. The level with the largest share (100%) of the orbital that ωB97X-D3(BJ)'s ion lacks is moved to ωB97M-V's vertical ionisation energy, as is any that lies above that, and the others keep Hartree–Fock's energies, which are often too deep. The rates depend strongly on those levels, so they're rougher than the peak. It's the total over all the ions that a collision gives, but leaves out excitation followed by autoionisation. Orbitals of like energies are listed together.", "on_G₀W₀'s_levels": "The same sum, on ωB97X-D3(BJ)'s orbitals in that basis, with their binding energies from PySCF's G₀W₀ (density-fitted, by analytic continuation), and with no level moved. Each estimates a band of the photoelectron spectrum, without spin–orbit coupling, though beyond about 20 eV a real band often breaks up into satellites. Levels that DFT puts deeper than 40 eV only keep DFT's energies, and are marked so. A level's make-up is Löwdin's, in the free atoms' orbitals. Each spin has levels of its own, which only roughly stand for the ion's multiplets.", "dipole_and_polarisability": "ωB97M-V without its VV10 term, in PySCF, with all electrons in x2c-TZVPPall and diffuse functions. The polarisability is the electronic part alone, from the dipole in small static fields."}, "checks_against_measurements": ["On 13 measured peak cross sections of main-group molecules (etchants, CO2 and halides of Si, Ga, Ge and Sn), BEB on Hartree–Fock's levels is off by a mean of 1.54 Å² (20.6%), and it misses the limits that were set beforehand (20% in values, 50% in their differences, and 85% of those with the right sign). Its mean signed error is -9.8%, and its largest is 3.71 Å². Its differences between related molecules are 38% off, and 10 of the 11 that are clearly not zero have the right sign. On those 13, BEB on G₀W₀'s levels is off by 22.7%, and misses the limits too. On 7 more (alcohols, oxides of nitrogen and C2H2), which are too few to judge, the two are off by 12.5% and 20.6%, or 16.1% and 19.5% with a rough value for SiMe4.", "The rates, and the cross sections away from the peak, aren't checked.", "On 240 measured photoelectron bands up to 20 eV, of 50 small closed-shell molecules with no metal (matched in order), G₀W₀ is off by a mean of 0.24 eV (1.6%) and at most 1.0 eV, which passes the limit of 3% that was set beforehand. On 58 measured first bands of closed shells, many with heavy atoms, G₀W₀ is off by a mean of 0.15 eV (1.3%) and at most 0.5 eV, which passes the limit of 3% that was set beforehand. Radicals' aren't checked.", "On 16 measured polarisabilities (of hydrides, halides, three metallocenes and OsO4), ωB97M-V is off by a mean of 0.31 Å³ (3.6%), which passes the limit of 6% that was set beforehand, as do its trends. It had no case like this one, so this counts as unchecked."], "vertical_ionisation_energy_eV": {"ωB97M-V": 7.58, "PBE0-D3(BJ)": 7.81, "r²SCAN-D4": 7.85, "B2GP-PLYP-D3(BJ)": 7.64, "CCSD(T)": 7.63}, "Hartree–Fock_orbitals_[binding_eV,kinetic_eV,electrons]": [[8.7, 27.9, 1, "moved to the ionisation energy"], [12.8, 46.0, 2], [13.1, 37.2, 2], [14.1, 34.1, 3], [14.5, 35.1, 1], [14.9, 27.7, 2], [15.4, 32.8, 1], [15.4, 36.3, 1], [15.8, 37.2, 1], [16.0, 28.8, 1], [16.8, 38.4, 2], [17.3, 33.1, 2], [19.9, 40.6, 2], [22.4, 42.2, 2], [25.7, 35.2, 2], [28.8, 40.0, 2], [37.6, 70.6, 2], [207.5, 296.8, 2], [306.1, 435.9, 6], [559.9, 794.3, 2]], "BEB_cross_section_Å²": {"8 eV": 0.0577, "10 eV": 0.344, "12 eV": 0.596, "15 eV": 1.23, "20 eV": 3.5, "30 eV": 7.21, "50 eV": 10.5, "70 eV": 11.3, "100 eV": 11.1, "200 eV": 8.94, "500 eV": 5.3, "1000 eV": 3.23}, "its_peak": {"eV": 78, "Å²": 11.3}, "BEB_rate_coefficient_for_Maxwellian_electrons_m³_per_s": {"kT = 2 eV": {"value": 3.8e-16, "with_the_methods'_highest_and_lowest_ionisation_energies": [3.3e-16, 3.8e-16]}, "kT = 3 eV": {"value": 2.3e-15, "with_the_methods'_highest_and_lowest_ionisation_energies": [2.1e-15, 2.3e-15]}, "kT = 5 eV": {"value": 1.4e-14, "with_the_methods'_highest_and_lowest_ionisation_energies": [1.3e-14, 1.4e-14]}, "kT = 10 eV": {"value": 7.2e-14, "with_the_methods'_highest_and_lowest_ionisation_energies": [7.1e-14, 7.2e-14]}}, "on_G₀W₀'s_levels": {"G₀W₀_levels_[binding_eV,kinetic_eV,electrons,make-up]": [[7.9, 28.5, 1, "55% B 2p, 21% B 2s"], [11.9, 48.6, 2, "43% C 2p, 39% O 2p"], [12.3, 40.6, 2, "40% C 2p, 34% H 1s"], [13.4, 34.8, 1, "34% H 1s, 29% C 2p"], [13.5, 35.0, 2, "46% C 2p, 33% H 1s"], [13.8, 35.9, 1, "32% C 2p, 32% H 1s"], [14.3, 28.2, 2, "59% C 2p, 36% H 1s"], [14.4, 43.3, 2, "41% O 2p, 29% C 2p"], [14.7, 26.6, 1, "40% H 1s, 34% C 2p"], [15.1, 26.1, 1, "41% H 1s, 26% C 2p"], [15.5, 37.1, 2, "50% C 2p, 28% O 2p"], [16.1, 32.2, 2, "56% C 2p, 20% H 1s"], [18.3, 38.6, 2, "40% C 2p, 28% O 2p"], [20.4, 44.2, 2, "28% O 2p, 24% C 2s"], [23.0, 36.1, 2, "48% C 2s, 32% H 1s"], [25.4, 41.6, 2, "54% C 2s, 20% H 1s"], [32.1, 70.9, 2, "63% O 2s"], [187.1, 296.2, 2, "99% B 1s", "DFT's"], [280.2, 435.5, 6, "99% C 1s", "DFT's"], [523.8, 793.8, 2, "100% O 1s", "DFT's"]], "BEB_cross_section_Å²": {"8 eV": 0.0109, "10 eV": 0.266, "12 eV": 0.504, "15 eV": 1.43, "20 eV": 4.12, "30 eV": 8.21, "50 eV": 11.6, "70 eV": 12.4, "100 eV": 12.2, "200 eV": 9.72, "500 eV": 5.73, "1000 eV": 3.48}, "its_peak": {"eV": 76, "Å²": 12.5}, "BEB_rate_coefficient_for_Maxwellian_electrons_m³_per_s": {"kT = 2 eV": 3.5e-16, "kT = 3 eV": 2.4e-15, "kT = 5 eV": 1.5e-14, "kT = 10 eV": 8.2e-14}, "agreement": "Its first level, at 7.91 eV, is 4% above ωB97M-V's vertical ionisation energy. Its peak is 10% above that on Hartree–Fock's levels, and its rate at kT = 3 eV is 4% above theirs."}, "in_ωB97M-V": {"dipole_moment_D": 2.05, "mean_polarisability_Å³": 9.35}, "atoms_in_ωB97X-D3(BJ)_Å": "B 0.000 0.000 0.000; H -0.334 -0.045 1.158; C -1.366 0.839 -3.052; C -0.105 1.017 -2.222; C 0.575 2.359 -2.436; O -0.475 0.923 -0.824; H -1.827 -0.140 -2.853; H -1.126 0.899 -4.125; H -2.097 1.626 -2.811; H 0.604 0.199 -2.435; H 1.473 2.445 -1.807; H -0.112 3.182 -2.180; H 0.875 2.469 -3.490", "run_times": ["ωB97X-D3(BJ) relaxations of a neutral species, with its vibrations, and its single points in four functionals and with spin–orbit coupling, and its ions at that structure, its Hartree–Fock orbitals and its dipole in small fields, in PySCF (13 atoms): 376 s on 4 vCPUs (AMD EPYC).", "ωB97X-D3(BJ) single points of a neutral and its cation, with the neutral's Hartree–Fock orbitals and G0W0 levels, in PySCF (13 atoms): 60 s on 4 vCPUs (AMD EPYC)."]}